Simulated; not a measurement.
{"property": "core-level binding energies and their shifts (XPS)", "surface": "GaN(10-10), with one F on each top Ga and one H on each top N", "species": "The face's own top atoms, with nothing added.", "structure_from": "r²SCAN+rVV10 in our DFT code relaxed it.", "series": ["Core levels of GaN(10-10), changing how the surface is ended"], "slab": "The slab was cut from the bulk crystal, with 4 bilayers and the same ending on its back. That and the lowest 2 bilayers are held. The best arrangements from annealing with the learned potential PET-MAD-S were at most 0.01 eV lower in DFT. Here its cell has 48 Ga, 48 N, 12 F and 12 H in all, on 0.99 nm².", "definition": "A binding energy is the energy that takes one electron out of that atom's core shell, with the other electrons relaxed and the nuclei held, as in the main line of an X-ray photoelectron spectrum (XPS). It counts from the clean face's vacuum level, with the substrate's own lines held where they are on the clean face, as spectra are aligned in practice. A measured spectrum counts from the sample's Fermi level, and so lies several eV lower, so it's the distances between the lines here, the substrate's included, that compare with one. A shift is this line less the other, so that a positive one is a higher binding energy. Its initial-state part is the change in the depth of the shell's Kohn–Sham level without a hole, and its final-state part is the rest, which is negative where the hole is better screened. Satellites, multiplets and vibrations are left out.", "method": "Plane-wave PAW DFT in VASP 6.6.1, in r²SCAN, HSE06 and PBEsol, all on that one structure, with a cutoff of 450 eV, real-space projectors, Gaussian smearing of 0.05 eV, the Γ point, and the Coulomb kernel cut off across the vacuum. The PAW files are Ga_d, N_GW, F and H. Each energy is the difference of two self-consistent total energies, with and without the hole (ΔSCF). The hole is spherical and has no spin, and the rest of the core is frozen. The runs have no spin. The electron leaves the slab. Our own classical correction turns the thin slab, with a hole in every cell, into a thick solid with one hole. It treats the hole as a charge in a layered dielectric (after Komsa and Pasquarello, Phys. Rev. Lett. 110, 095505, 2013), whose permittivity is the slab's own answer to a field in r²SCAN. With a hole the bands' fillings are held, with few or no empty bands, so VASP's warnings of too few bands and of their order are expected. The energy is minimised until a step gains under 3 meV, or for at most 16 steps (twice, if those still gain over 30), in PBEsol from the ground state's orbitals, and then in each other functional from the last one's. That aims at the state which grows out of the ground state, though where the hole pulls an empty level down, electrons can drift into it. Charges are Bader's, from critic2, and count the hole's own. They're only a rough guide to a shift, since a hole makes its atom's basin swell, and the border between two atoms of one element moves easily. A bond here is a distance within about 0.4 Å of the sum of two covalent radii.", "scale": "The calculation gives only differences, so each functional is made to match one measured line of each element, which no shift depends on: F 1s at 694.31 eV in HF gas (as given by Beach, 1985); Ga 2p3/2 at 1116.4 eV from the Fermi level in gallium (as given by the X-Ray Data Booklet), with HSE06 made to match r²SCAN on GaMe3 gas instead; N 1s at 405.52 eV in NH3 gas (as given by Jana and Herbert, 2023). ", "known_errors": "Our lab check was on OH, water and small molecules on oxides, half of them on TiO₂. r²SCAN missed 14 measured shifts between two lines of one element in one sample by 0.30 eV on average, or 11% of their mean size (HSE06 by 0.31 eV and PBEsol by 0.29 eV), and by 1.1 at most, and had the right sign in 14 of the 14 of 0.2 eV or more. It missed 4 distances between lines of unlike elements by 0.34 eV on average, or 0.16% (HSE06 by 0.26 eV and PBEsol by 0.53 eV), and by 0.5 at most. That met our own marks. It had no case like this one, with such a species on this sort of substrate, so these values' errors may be larger. The scale of Ga is set in a metallic crystal, and carries over to other materials less well. On such scales r²SCAN's binding energies of gases were off from measurements by -0.1 to +0.1 eV for Sn, -1.2 to -0.3 eV for Ti, -1.1 to -0.3 eV for Cr, +0.3 to +0.4 eV for Fe and +0.2 to +0.9 eV for Co (at most 0.3%), and no other element was tested. A distance between such a line and another element's has that error too, and shifts between like compounds should be surer. On the molecules by which we chose the PAW files, r²SCAN's shifts differed on average from those of all-electron PySCF, whose whole core relaxes, by 0.03 eV for F (3%; 8 molecules; 0.01 eV in the final-state part alone), 0.04 eV for Ga (2%; 4 molecules; 0.29 eV in the final-state part alone) and 0.04 eV for N (1%; 8 molecules; 0.02 eV in the final-state part alone). In tests on a few insulators and semiconductors, a line moved by 0.03 eV on average and 0.16 at most with the holes twice as far apart, at the same coverage (21 holes, in PBEsol); by 0.03 eV on average and 0.10 at most with a thicker slab (9 holes, in PBEsol); by 0.01 eV on average and 0.08 at most with a finer k-mesh (15 holes, in PBEsol); by 0.03 eV on average and 0.13 at most with a cutoff of 600 eV and exact projectors (9 holes, in r²SCAN). Between our thin slabs of one compound, the distance of the substrate's own lines from each other varies by up to about 0.4 eV (0.7 in SrTiO₃). A line also depends on its structure: bonds 0.02 Å shorter moved one molecule's Hf 4f by 0.22 eV.", "substrate": {"about": "Its own lines are of a hole on one atom near the clean slab's middle, which is only 6 Å under its outermost atoms, moved by their initial-state shifts to the mean of that element's atoms there.", "binding_energy_eV": {"Ga 2p3/2": {"r²SCAN": 1123.67, "HSE06": 1123.79, "PBEsol": 1123.42}, "N 1s": {"r²SCAN": 403.72, "HSE06": 403.88, "PBEsol": 403.84}}, "electronic_permittivity_in_the_slab's_middle_in_r²SCAN": 5.3}, "lines": [{"line": "F 1s", "atom": "F1", "which_is": "F bonded to Ga", "atoms_like_it_with_itself": 6, "bond_lengths_ang": {"Ga": [1.77]}, "hydrogen_bonds": ["accepted from N, 2.19 Å from the H"], "height_over_the_clean_face's_outermost_heavy_atom_ang": 0.0, "binding_energy_eV": {"r²SCAN": 690.48, "HSE06": 690.47, "PBEsol": 690.45}, "in_r²SCAN": {"bader_charge_without_and_with_the_hole_e": [-0.73, 0.02], "correction_for_the_hole's_images_already_included_eV": 3.38}}, {"line": "Ga 2p3/2", "atom": "Ga2", "which_is": "Ga bonded to F and 3 N", "atoms_like_it_with_itself": 6, "bond_lengths_ang": {"F": [1.77], "N": [1.94, 1.94, 1.94]}, "height_over_the_clean_face's_outermost_heavy_atom_ang": -1.6, "binding_energy_eV": {"r²SCAN": 1123.9, "HSE06": 1124.05, "PBEsol": 1123.65}, "shifts": [{"from": "the substrate's own line", "eV": {"r²SCAN": 0.23, "HSE06": 0.26, "PBEsol": 0.23}, "initial-state_part_in_r²SCAN_eV": -0.34, "final-state_part_in_r²SCAN_eV": 0.57}], "in_r²SCAN": {"bader_charge_without_and_with_the_hole_e": [1.74, 2.1], "correction_for_the_hole's_images_already_included_eV": 3.15}}, {"line": "N 1s", "atom": "N3", "which_is": "N bonded to H and 3 Ga", "atoms_like_it_with_itself": 6, "bond_lengths_ang": {"H": [1.03], "Ga": [1.94, 1.94, 1.94]}, "hydrogen_bonds": ["donated to F, 2.19 Å from the H"], "height_over_the_clean_face's_outermost_heavy_atom_ang": -1.6, "binding_energy_eV": {"r²SCAN": 404.74, "HSE06": 404.87, "PBEsol": 404.77}, "shifts": [{"from": "the substrate's own line", "eV": {"r²SCAN": 1.02, "HSE06": 0.99, "PBEsol": 0.93}, "initial-state_part_in_r²SCAN_eV": 0.28, "final-state_part_in_r²SCAN_eV": 0.74}], "in_r²SCAN": {"bader_charge_without_and_with_the_hole_e": [-1.52, -1.34], "correction_for_the_hole's_images_already_included_eV": 3.14}}, {"line": "Ga 2p3/2", "atom": "Ga4", "which_is": "Ga bonded to 4 N", "atoms_like_it_with_itself": 6, "bond_lengths_ang": {"N": [1.93, 1.94, 1.94, 1.95]}, "height_over_the_clean_face's_outermost_heavy_atom_ang": -2.5, "binding_energy_eV": {"r²SCAN": 1123.97, "HSE06": 1124.09, "PBEsol": 1123.72}, "shifts": [{"from": "the substrate's own line", "eV": {"r²SCAN": 0.3, "HSE06": 0.3, "PBEsol": 0.3}, "initial-state_part_in_r²SCAN_eV": 0.07, "final-state_part_in_r²SCAN_eV": 0.23}], "in_r²SCAN": {"bader_charge_without_and_with_the_hole_e": [1.64, 1.97], "correction_for_the_hole's_images_already_included_eV": 3.07}}, {"line": "N 1s", "atom": "N5", "which_is": "N bonded to 4 Ga", "atoms_like_it_with_itself": 6, "bond_lengths_ang": {"Ga": [1.93, 1.93, 1.94, 1.94]}, "height_over_the_clean_face's_outermost_heavy_atom_ang": -2.5, "binding_energy_eV": {"r²SCAN": 403.87, "HSE06": 404.05, "PBEsol": 403.99}, "shifts": [{"from": "the substrate's own line", "eV": {"r²SCAN": 0.15, "HSE06": 0.17, "PBEsol": 0.16}, "initial-state_part_in_r²SCAN_eV": -0.08, "final-state_part_in_r²SCAN_eV": 0.23}], "in_r²SCAN": {"bader_charge_without_and_with_the_hole_e": [-1.61, -1.34], "correction_for_the_hole's_images_already_included_eV": 3.08}}], "agreement_of_the_functionals": {"shifts_whose_sign_they_agree_on": 4, "shifts_whose_sign_they_disagree_on": 0, "their_mean_span": "0.03 eV, or 8% of the shifts' mean size"}, "structure": {"about": "In Å, with z along the outward normal. The atoms with lines are numbered, and the slab's nearest atoms follow.", "cell_ang": [[10.845, 0.0, 0.0], [-4.937, 9.095, 0.0], [0.0, 0.0, 23.0]], "atoms": ["F1 0.00 0.00 0.00", "Ga2 4.90 -2.35 -1.59", "N3 1.18 -2.17 -1.60", "Ga4 2.25 -0.80 -2.47", "N5 1.32 0.89 -2.52", "H 1.00 -1.83 -0.64", "Ga -0.36 0.68 -1.59", "F 5.26 -3.03 0.00", "Ga 1.02 1.46 -4.34", "Ga -0.55 -2.32 -2.47", "N 3.79 -3.65 -2.52", "N 6.59 -2.14 -2.52", "Ga 2.10 -3.87 -1.59", "Ga 2.43 2.19 -1.59", "N 3.97 -0.65 -1.60", "N 2.56 -1.38 -4.31", "H 3.79 -0.32 -0.64", "N -1.47 -0.62 -2.52", "F 2.79 1.52 0.00", "H 1.32 4.23 -0.64", "Ga 4.72 -5.35 -2.47", "Ga 7.51 -3.83 -2.47", "N -0.23 -2.89 -4.31", "N 1.00 -5.17 -2.52", "N -1.29 2.38 -1.60", "F 2.47 -4.54 0.00", "N 5.03 -5.92 -4.31", "N 1.50 3.90 -1.60", "H -1.47 2.71 -0.64"]}, "run_times": ["the ground state of a slab in VASP, in PBEsol and then r²SCAN and then HSE06, with its answer to a field (120 atoms): 2,124 s on 16 vCPUs (AMD EPYC).", "a core hole of a slab in VASP, in PBEsol and then r²SCAN and then HSE06, 7 runs (120 atoms): 1,698 to 2,304 s each on 16 vCPUs (AMD EPYC)."]}